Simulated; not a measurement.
{"what": "The least recoil energy that knocks RuCl off a surface, as in sputtering and in the ion step of plasma atomic layer etching", "surface": "bare Ru(0001), then modified (added Cl: 4 in the cell, or 5.3 per nm²)", "kick": "It's given to the group RuCl, led by its Ru, with ligands that it shared with its neighbours, along the outward normal. All its atoms get the same velocity, whereas a real collision usually hits one. Of a recoil of the Ru alone, only 74% would be the motion of the group as a whole, so its threshold could be quite different.", "series": "Other records change the material, its ending, the modifier, its coverage, the kicked atoms or the angle.", "method": "Born–Oppenheimer molecular dynamics in plane-wave PAW DFT, with r²SCAN in VASP, a cutoff of 400 eV and no dipole correction. It has a shifted 2×2 mesh, Gaussian smearing of 0.2 eV, whose free energy it follows, and the PAW files Cl and Ru.", "search": "The kicked atoms are given one common velocity, and the rest start still, at 0 K. Velocity Verlet moves them on VASP's forces, with no thermostat and a time step that keeps each move under about 0.1 Å. As bonds stretch, the electrons are solved again from spin-polarised starts, and a lower state is taken. A trial near the threshold then goes back to about where that state became the lower. The energy that it still gains is added to the outward motion of the kicked atoms and their ligands. A trial ends once the leading atom has turned back, or has come clear, with whatever it carries, by 2.5 Å more than the covalent radii's sum and at least 4 Å, or by 0.8 Å less once it's over the whole slab and pulled by under 0.2 eV/Å. One that does neither in 1.6 ps or 700 steps, or that nears the slab's next image, counts as not leaving. One that is clear counts as leaving if it has energy to spare. That is its kinetic energy along the normal, less the binding that remains and the numerical drift of the total energy, of which a hot molecule, or one with atoms that weren't kicked, is charged only its rise's share. The binding comes from the slab and the fragment calculated apart, each neutral and as it stands. Kicks are tried until one that takes it off and one that doesn't lie within 6%. That assumes that a stronger kick never does less, which can fail where the atom runs into others or can take them with it. Where that seemed likely, a weaker kick was tried too.", "limits": "This is one site and one direction, and counts only the first flight. What leaves is taken to be neutral, and the electrons stay in their lowest state that was found. Their total spin is free to change, which a real flight may be too quick for, and would then cost more. There are no vibrations, which would spread the threshold, and no spin–orbit coupling, which would lower it for a heavy open-shell atom. It isn't the ion energy at which sputtering begins, since an ion passes on only part of its energy, and that has to be turned outwards.", "check_against_measurements": "Three thresholds in r²SCAN were checked against electron-beam damage. A threshold's largest part is the energy to free an atom, which was checked by 24 elements' cohesive energies, without zero-point or spin–orbit terms. In r²SCAN those are a mean of 0.36 eV (6%) off, and the differences between elements 0.51 eV (25%), of which 94% have the right sign. The three thresholds meet the marks that were set beforehand, but those differences miss theirs, of 20%, so a comparison between elemental solids is rough. Ru's own cohesive energy is 6.36 eV, 5.7% under the measured one (Kittel, 2005). Its bonds to other elements weren't checked.", "slab": "Ru₆₀Cl₄, over 76 Å². The slab was cut from the bulk crystal, with 5 atomic layers. The lowest 2 are held at the bulk's places. The modified layer is the lowest, in r²SCAN+rVV10 in our DFT code, of those that learned potentials proposed after 11,055 trial structures. A plasma leaves a layer that is less ordered, and often thicker. Its lattice is r²SCAN+rVV10's, from our DFT code. Its free atoms were relaxed in r²SCAN in VASP, to a largest force of 0.02 eV/Å.", "threshold_in_r²SCAN": {"eV": 9.08, "between_eV": [8.835, 9.321], "found": "as the middle of those two kicks, to within 2.7%", "the_Ru_leaves_just_above_it_as": "RuCl", "ratio_to_the_frozen_removal_energy": 1.07}, "the_kicked_atoms": {"about": "In r²SCAN, before the kick. Bonds are judged by distance, up to 1.25 times the covalent radii's sum, but none is counted between a compound's cations, and only one for an H on a non-metal. Bader's charges scatter by about 0.1 e between like atoms.", "kicked_mass_Da": 136.5, "depth_of_the_Ru_under_the_highest_atom_Å": 1.96, "bonds_to_the_rest_Å": {"Ru–Ru": [2.56, 2.57, 2.58, 2.67, 2.67, 2.71, 2.71, 2.71, 2.71], "Cl–Ru": [2.49, 2.5]}, "bonds_within_the_group_Å": {"Ru–Cl": [2.49]}, "Bader_charges_e": {"the_kicked_Ru": 0.11, "the_whole_group": -0.35, "mean_of_the_atoms_that_hold_it": {"Ru": 0.09}}}, "frozen_removal_energy": {"about": "The energy to take the kicked atoms far away with every atom frozen, theirs and the slab's, as single points on the r²SCAN structure. The slab and the free atoms are each neutral, and each the lowest that a few starting spins led to. The other methods start from r²SCAN's electronic states, and only rVV10 has long-range dispersion. Nothing relaxes, so it's more than a desorption energy.", "eV": {"r²SCAN": 8.47, "r²SCAN+rVV10": 9.09, "PBEsol": 10.13, "RPBE": 7.37}, "the_methods": "agree that it costs energy", "spread_eV": 2.76, "spread_%_of_r²SCAN's": 32.6, "moments_in_r²SCAN_μB": {"free RuCl": 3, "the slab that is left": 0.0}}, "trials_in_r²SCAN": [{"kick_eV": 8.835, "outcome": "the Ru turned back", "after_fs": 508, "steps_calculated": 128, "highest_rise_of_the_group's_centre_Å": 4.12, "gained_by_changes_of_spin_state_eV": 0.02, "drift_of_the_total_energy_%_of_the_kick": -1.0}, {"kick_eV": 9.321, "outcome": "RuCl leaves", "after_fs": 270, "steps_calculated": 76, "highest_rise_of_the_group's_centre_Å": 4.6, "kinetic_energy_along_the_normal_eV": 0.37, "binding_that_remains_eV": 0.18, "spare_eV": 0.25, "gained_by_changes_of_spin_state_eV": 0.03, "drift_of_the_total_energy_%_of_the_kick": -0.6}, {"kick_eV": 12.16, "outcome": "RuCl leaves", "after_fs": 174, "steps_calculated": 62, "highest_rise_of_the_group's_centre_Å": 4.96, "kinetic_energy_along_the_normal_eV": 3.35, "binding_that_remains_eV": 0.15, "spare_eV": 3.31, "gained_by_changes_of_spin_state_eV": 0.09, "drift_of_the_total_energy_%_of_the_kick": -1.0}], "the_slowest_flight_that_left": {"about": "In r²SCAN, after the kick of 9.321 eV. The rise, the kinetic energy and the pull are along the normal, for the centre of mass of the kicked atoms with any ligands that hung on them, less any that have broken away. Their moment is that within the PAW spheres, which hold only part of it.", "columns": ["fs", "rise_Å", "kinetic_energy_eV", "the_cell's_potential_energy_eV", "pull_back_eV_per_Å", "moment_μB"], "rows": [[15.41, 0.54, 7.98, 1.32, 3.38, 0.0], [31.72, 1.06, 6.51, 2.67, 2.7, 2.17], [49.36, 1.57, 5.18, 3.83, 2.64, 2.67], [69.58, 2.08, 3.88, 5.15, 2.45, 2.92], [91.24, 2.55, 2.8, 5.99, 2.18, 3.16], [118.25, 3.03, 1.84, 6.97, 1.78, 3.26], [153.76, 3.53, 1.08, 7.42, 1.2, 3.17], [198.42, 4.02, 0.64, 7.9, 0.7, 3.14], [256.47, 4.5, 0.39, 8.05, 0.3, 3.0]], "hardest_pull_eV_per_Å": 3.38, "at_a_rise_of_Å": 0.54, "as_RuCl_comes_clear": {"angle_from_the_normal_deg": 27, "kinetic_energy_of_its_sideways_motion_eV": 0.1, "kinetic_energy_of_its_rotation_and_vibration_eV": 0.41, "kinetic_energy_of_the_slab_eV": 0.26, "largest_move_of_an_atom_of_the_slab_Å": 0.4}}, "tests_of_the_method": {"The frozen removal energy in r²SCAN on a shifted 4×4 mesh": {"eV": 8.49, "difference_eV": 0.02, "difference_%": 0.2}}, "structure": {"about": "In Å, with atoms counted from 0.", "cell": [[9.343, 0.0, 0.0], [-4.671, 8.091, 0.0], [0.0, 0.0, 24.4]], "symbols": ["Ru", "Ru", "Ru", "Ru", "Ru", "Ru", "Ru", "Ru", "Ru", "Ru", "Ru", "Ru", "Ru", "Ru", "Ru", "Ru", "Ru", "Ru", "Ru", "Ru", "Ru", "Ru", "Ru", "Ru", "Ru", "Ru", "Ru", "Ru", "Ru", "Ru", "Ru", "Ru", "Ru", "Ru", "Ru", "Ru", "Ru", "Ru", "Ru", "Ru", "Ru", "Ru", "Cl", "Cl", "Ru", "Ru", "Ru", "Ru", "Ru", "Ru", "Ru", "Ru", "Ru", "Ru", "Ru", "Ru", "Ru", "Ru", "Ru", "Ru", "Ru", "Ru", "Cl", "Cl"], "positions": [[-1.557, 5.394, 2.0], [3.114, 0.0, 2.0], [0.779, 1.348, 2.0], [0.779, 4.045, 2.0], [0.779, 6.742, 2.0], [3.114, 2.697, 2.0], [3.114, 5.394, 2.0], [7.786, 0.0, 2.0], [5.45, 1.348, 2.0], [5.45, 4.045, 2.0], [-3.893, 6.742, 2.0], [-1.557, 2.697, 2.0], [-0.779, 4.045, 4.126], [-0.779, 6.742, 4.126], [1.557, 0.0, 4.126], [1.557, 2.697, 4.126], [1.557, 5.394, 4.126], [3.893, 1.348, 4.126], [3.893, 4.045, 4.126], [3.893, 6.742, 4.126], [6.228, 0.0, 4.126], [6.228, 2.697, 4.126], [-3.114, 5.394, 4.126], [-0.779, 1.348, 4.126], [-1.559, 5.389, 6.263], [3.112, -0.003, 6.261], [0.776, 6.738, 6.263], [3.112, 5.389, 6.263], [7.784, -0.003, 6.261], [-3.895, 6.738, 6.263], [-0.781, 4.044, 8.423], [-0.779, 6.74, 8.423], [1.554, 5.389, 8.422], [3.891, 4.044, 8.423], [3.892, 6.74, 8.423], [-3.118, 5.389, 8.422], [-1.566, 5.407, 10.466], [3.104, -0.017, 10.463], [0.793, 6.741, 10.466], [3.105, 5.407, 10.466], [7.776, -0.017, 10.464], [-3.878, 6.741, 10.466], [7.003, -1.355, 12.427], [-2.34, 6.736, 12.427], [0.776, 1.344, 6.263], [5.448, -4.049, 6.261], [3.112, 2.693, 6.263], [5.448, 1.344, 6.263], [10.119, -4.049, 6.261], [-1.56, 2.693, 6.263], [1.555, -0.001, 8.423], [1.556, 2.695, 8.423], [3.89, 1.343, 8.422], [6.226, -0.001, 8.423], [6.228, 2.695, 8.423], [-0.782, 1.343, 8.422], [0.77, 1.361, 10.466], [5.44, -4.062, 10.463], [3.129, 2.696, 10.466], [5.441, 1.361, 10.466], [10.111, -4.062, 10.464], [-1.542, 2.696, 10.466], [9.339, -5.401, 12.427], [-0.004, 2.69, 12.427]], "held_atoms": [0, 1, 2, 3, 4, 5, 6, 7, 8, 9, 10, 11, 12, 13, 14, 15, 16, 17, 18, 19, 20, 21, 22, 23], "kicked_atoms": [36, 43], "direction_of_the_kick": [0, 0, 1], "moves_of_over_0.2_Å_by_the_end_of_the_trial_at_9.321_eV": {"Ru 36": [-0.68, 1.2, 4.7], "Cl 43": [0.83, -1.34, 4.32], "Cl 63": [-0.2, 0.35, 0.03]}}, "run_times": ["r²SCAN relaxation in VASP (64 atoms): 1,846 s on 32 vCPUs (AMD EPYC).", "single point in VASP (r²SCAN), 6 runs (62 to 64 atoms): 166 to 864 s each on 32 vCPUs (AMD EPYC, Intel Xeon).", "single points of a free atom or molecule in VASP, in several spin states (r²SCAN), 3 runs (2 atoms): 206 to 465 s each on 16 vCPUs (AMD EPYC).", "a leg of a r²SCAN trajectory in VASP, 17 runs (64 atoms): 926 to 8,135 s each on 32 vCPUs (AMD EPYC, Intel Xeon).", "single points in VASP (r²SCAN, r²SCAN+rVV10, PBEsol, RPBE), 2 runs (62 to 64 atoms): 354 to 489 s each on 32 vCPUs (AMD EPYC, Intel Xeon).", "single points of a free atom or molecule in VASP, in several spin states (r²SCAN, r²SCAN+rVV10, PBEsol, RPBE) (2 atoms): 411 s on 16 vCPUs (AMD EPYC).", "r²SCAN single point in VASP, with Bader's charges by critic2 (64 atoms): 211 s on 32 vCPUs (Intel Xeon)."]}